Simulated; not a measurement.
{"subject": "A step of wet etching: the Si–O bond of SiF₃–OSi(OH)₃, attacked in water by water, with 2 further water molecules", "context": "The cluster is a free molecule that stands for one site of SiO₂, with no lattice to hold it. The etchant is met in rinses and every aqueous bath. Clusters and etchants are crossed systematically, so this needn't be a workable etch, and one step's rate isn't a film's etch rate.", "cluster_smiles": "O[Si](O)(O)[O:2][Si:1](F)(F)F", "etchant_smiles": "[OH2:3]", "numbered_atoms": "1 is the centre, 2 leaves it, and 3 or an atom like it attacks. Protons on N, O, S and halogens are free to move, so the names are of the starting forms.", "total_charge": 0, "method": {"search": "A learned potential (OrbMol-v2), with a correction for the solvent that we fitted to DFT, searched at random for the complexes, intermediates and saddles, with protons passing directly or by way of the other molecules. It kept only paths on which the named etchant breaks the named bond, though a water may bind the centre too, and which leave the cluster's other bonds whole. So an attack by another of the molecules, on another bond or on a capping group may be faster. Most of that search ran on a quicker network that we taught to copy the potential, which then refined the lowest. All structures are closed shells, so no path by way of radicals, or of the solid's own electrons and holes, was searched.", "structures_and_vibrations": "B3LYP-D4 in PySCF, in a C-PCM continuum of water with SMD's radii (but at least 2 Å for metals), then converged the lowest candidates, followed each saddle downhill to both its ends by relaxations in short steps, and gave the vibrations, by differences of its forces. Its basis is def2-SVP on H to F, and def2-TZVP on heavier atoms without the main groups' f functions, with diffuse functions on N, chalcogens and halogens. Every structure, vibration and energy here is from DFT or beyond. ", "energies": "Final energies are single points by PySCF, in the def2-TZVPD basis with density fitting, in SMD's continuum of water at 25 °C, with SMD18's radii for Br and I and at least 2 Å for each metal. Elements past Kr have def2's scalar-relativistic core potentials, and there is no other relativity, no spin–orbit coupling and no counterpoise correction. The second continuum is C-PCM, with 1.2 times the van der Waals radii (1.32 Å for H, and at least 2.4 Å for metals) and no surface tensions. The values in a vacuum are on the same structures. There most ions with two or more negative charges don't bind their last electrons, which only the basis holds in. CCSD(T) is a composite estimate of its basis limit in a vacuum, with ωB97M-V's solvation energy added: Hartree–Fock in quadruple zeta, MP2's correlation extrapolated from triple and quadruple zeta (both by PySCF), and Psi4's DLPNO-CCSD(T) less its local MP2 in triple zeta, with its normal cut-offs, but for a tight one on pairs and looser ones on triples. The bases are jun-cc-pV(n+d)Z for H, B to F and Al to Cl, cc-pwCVnZ for the d block, and aug-cc-pwCVnZ less its highest diffuse shell for the heavier p block, with core potentials from Cu on. The d block's outer cores and the heavier p block's d shells are correlated, and other cores are frozen. On 14 small reactions of ours, the local approximation was 0.014 eV (0.6% of their mean size) from canonical CCSD(T) on average, and at most 0.04 eV (3%), and bound every complex a little too weakly.", "charges_and_bond_orders": "Charges, Wiberg's bond orders (both in intrinsic atomic orbitals) and frontier levels are ωB97M-V's in SMD. Atoms are numbered by their lines in that point's own structure, and angles are in degrees.", "free_energies": "A free energy adds to each method's energy the zero-point and thermal terms of a rigid rotor and harmonic oscillator, with Grimme's free-rotor entropy for soft modes, at 1 mol/L. Each state is the lowest arrangement that was found for it, with no symmetry number or entropy of conformers, so values are for one bond. Changes of conformer and of hydrogen bonds, the moves of protons away from an intermediate's centre or within the reactants' and products' complexes, and a metal's uptake of water are all taken to be fast.", "barriers_and_rates": "The barrier is the largest rise in free energy along the path, from the separate reactants, their complex, or any intermediate that is reached before that rise's top. B3LYP-D4, with estimated thermal terms, judges which minima off the path are so reached. But where such a minimum seemed deep enough to raise the barrier, and its way in lay within about 30 kJ/mol of that top, ωB97M-V at 25 °C settles it for all methods. Every method's barrier is along the path that is lowest by ωB97M-V, which needn't be its own lowest. Rates are Eyring's, with no tunnelling or recrossing. The continuum is that of pure water at 25 °C at every temperature, which is a rough stand-in for a hot or concentrated bath, and its own entropy is counted in the energy. Bringing molecules together costs a gas's entropy here, so a barrier from the separate reactants probably grows too fast with temperature, by roughly 15 kJ/mol in 100 K, and these rates give no reliable activation energy."}, "known_errors": "These calculations missed their check against measurements, in every method. On 31 measured rates of molecules in water, ωB97M-V's barriers are 13 kJ/mol (17%) off on average, which is over a hundredfold in rate. It orders 49 of 53 clearly different pairs of molecules' rates rightly, but its differences are about as far off as the measured ones are large. Against 19 etch rates of Si, Ge and their compounds, each taken as one site's barrier, it's 27 kJ/mol (30%) off, and orders only 16 of 21 clear pairs rightly, so it doesn't predict selectivities. Its 22 activation energies are 30 kJ/mol (51%) too low on average. No molecule tested an oxidation, fluoride's attack on Si, or any bond of Si or Ge but Si–O, and nothing tested HfO₂, ZrO₂, a low-k film or any III–V compound but AlN. For Si–O bonds, ωB97M-V's barriers are 13 kJ/mol (19%) too high on average for four methylsiloxanes with H₃O⁺ and OH⁻, but 30 (30%) too low against six etch rates of silica. In our own tests, three new searches in place of the one, with an earlier and less thorough way of following them up, moved 102 barriers by 4 kJ/mol (6%) on average, 13 of them by over 10, and by at most 26. Converging and vibrating the structures again in a triple-zeta basis on every atom moved 21 smaller cases' barriers by 1.2 kJ/mol (1.4%) on average, and by at most 4. The forces leave out the grid's response. Adding it, on a finer grid, moved 34 structures' free energies by 0.3 kJ/mol on average (0.4% of a typical barrier), and by at most 3.", "separate_reactants": {"about": "The zero of every level is the cluster alone at 1 mol/L, and the etchant together with its waters at 18.4 mol/L, which is pure water's 55.3 shared among such clusters, each in the continuum.", "cluster": {"centre": "Si6", "centre's_charge": 2.16, "centre's_neighbours": [{"atoms": "Si6–O5", "group": "O(Si), which leaves", "length_ang": 1.58, "bond_order": 0.79, "charge": -1.03, "hydrogen_bonds_accepted": 0}, {"atoms": "Si6–F7", "group": "F", "length_ang": 1.584, "bond_order": 0.66, "charge": -0.57, "hydrogen_bonds_accepted": 0, "angle_from_the_leaving_atom": 112}, {"atoms": "Si6–F8", "group": "F", "length_ang": 1.582, "bond_order": 0.67, "charge": -0.57, "hydrogen_bonds_accepted": 0, "angle_from_the_leaving_atom": 111}, {"atoms": "Si6–F9", "group": "F", "length_ang": 1.584, "bond_order": 0.66, "charge": -0.57, "hydrogen_bonds_accepted": 0, "angle_from_the_leaving_atom": 112}], "highest_filled_eV": -11.769, "lowest_empty_eV": 0.443, "imaginary_modes_counted_as_real_per_cm": ["36i"]}, "etchant_with_its_waters": {"molecules": "3 H₂O", "highest_filled_eV": -11.383}}, "mechanism": "associative: the centre takes a new group, and the bond breaks afterwards", "lowest_path_found": [{"point": "the reactants' complex", "molecules": "Si₂H₃O₄F₃ + 3 H₂O", "free_energy_at_25_C_kJ_per_mol": {"ωB97M-V": 10.2, "PBE0-D3(BJ)": 8.1, "r²SCAN-D4": 3.7, "LC-ωPBE-D3(BJ)": 14.3, "CCSD(T)": 14.9, "ωB97M-V in C-PCM": 8.7}, "energy_without_thermal_terms_by_ωB97M-V_kJ_per_mol": -47.9, "centre": "Si6", "centre's_charge": 2.13, "centre's_neighbours": [{"atoms": "Si6–O5", "group": "O(Si), which leaves", "length_ang": 1.576, "bond_order": 0.79, "charge": -1.02, "hydrogen_bonds_accepted": 0}, {"atoms": "Si6–F7", "group": "F", "length_ang": 1.585, "bond_order": 0.66, "charge": -0.57, "hydrogen_bonds_accepted": 0, "angle_from_the_leaving_atom": 116}, {"atoms": "Si6–F8", "group": "F", "length_ang": 1.596, "bond_order": 0.64, "charge": -0.58, "hydrogen_bonds_accepted": 0, "angle_from_the_leaving_atom": 109}, {"atoms": "Si6–F9", "group": "F", "length_ang": 1.585, "bond_order": 0.66, "charge": -0.57, "hydrogen_bonds_accepted": 0, "angle_from_the_leaving_atom": 114}]}, {"point": "saddle 1", "what": "Between the two ends of its descents, Si6–O10 forms.", "unstable_mode_per_cm": "153i", "that_mode_mostly_changes": ["Si6–O10"], "free_energy_at_25_C_kJ_per_mol": {"ωB97M-V": 20.7, "PBE0-D3(BJ)": 20.4, "r²SCAN-D4": 15.9, "LC-ωPBE-D3(BJ)": 24.2, "CCSD(T)": 29.6, "ωB97M-V in C-PCM": 24.5}, "energy_without_thermal_terms_by_ωB97M-V_kJ_per_mol": -47.6, "centre": "Si6", "centre's_charge": 2.08, "centre's_neighbours": [{"atoms": "Si6–O5", "group": "O(Si), which leaves", "length_ang": 1.593, "bond_order": 0.76, "charge": -1.03, "hydrogen_bonds_accepted": 0}, {"atoms": "Si6–F7", "group": "F", "length_ang": 1.631, "bond_order": 0.59, "charge": -0.61, "hydrogen_bonds_accepted": 0, "angle_from_the_leaving_atom": 101}, {"atoms": "Si6–F8", "group": "F", "length_ang": 1.602, "bond_order": 0.63, "charge": -0.58, "hydrogen_bonds_accepted": 0, "angle_from_the_leaving_atom": 120}, {"atoms": "Si6–F9", "group": "F", "length_ang": 1.603, "bond_order": 0.64, "charge": -0.58, "hydrogen_bonds_accepted": 0, "angle_from_the_leaving_atom": 119}, {"atoms": "Si6–O10", "group": "OH₂", "length_ang": 2.195, "bond_order": 0.25, "charge": -0.69, "hydrogen_bonds_accepted": 1, "angle_from_the_leaving_atom": 85}]}, {"point": "intermediate 1", "what": "an adduct", "molecules": "Si₂H₅O₅F₃ + 2 H₂O", "free_energy_at_25_C_kJ_per_mol": {"ωB97M-V": 3.6, "PBE0-D3(BJ)": 2.7, "r²SCAN-D4": -1.1, "LC-ωPBE-D3(BJ)": 4.3, "CCSD(T)": 12.9, "ωB97M-V in C-PCM": 9.6}, "energy_without_thermal_terms_by_ωB97M-V_kJ_per_mol": -62.4, "centre": "Si6", "centre's_charge": 2.05, "centre's_neighbours": [{"atoms": "Si6–O5", "group": "O(Si), which leaves", "length_ang": 1.623, "bond_order": 0.71, "charge": -1.03, "hydrogen_bonds_accepted": 0}, {"atoms": "Si6–F7", "group": "F", "length_ang": 1.624, "bond_order": 0.61, "charge": -0.59, "hydrogen_bonds_accepted": 0, "angle_from_the_leaving_atom": 118}, {"atoms": "Si6–F8", "group": "F", "length_ang": 1.661, "bond_order": 0.56, "charge": -0.63, "hydrogen_bonds_accepted": 0, "angle_from_the_leaving_atom": 96}, {"atoms": "Si6–F9", "group": "F", "length_ang": 1.624, "bond_order": 0.6, "charge": -0.59, "hydrogen_bonds_accepted": 0, "angle_from_the_leaving_atom": 118}, {"atoms": "Si6–O12", "group": "OH₂", "length_ang": 1.897, "bond_order": 0.41, "charge": -0.71, "hydrogen_bonds_accepted": 0, "angle_from_the_leaving_atom": 93}]}, {"point": "saddle 2", "what": "Between the two ends of its descents, H21 moves from O11 to O10.", "unstable_mode_per_cm": "338i", "that_mode_mostly_changes": ["O11–H21", "O10–H21"], "free_energy_at_25_C_kJ_per_mol": {"ωB97M-V": 10.7, "PBE0-D3(BJ)": 8.0, "r²SCAN-D4": -0.9, "LC-ωPBE-D3(BJ)": 8.3, "CCSD(T)": 25.5, "ωB97M-V in C-PCM": 18.2}, "energy_without_thermal_terms_by_ωB97M-V_kJ_per_mol": -42.4, "centre": "Si6", "centre's_charge": 2.02, "centre's_neighbours": [{"atoms": "Si6–O5", "group": "O(Si), which leaves", "length_ang": 1.663, "bond_order": 0.66, "charge": -1.03, "hydrogen_bonds_accepted": 0}, {"atoms": "Si6–F7", "group": "F", "length_ang": 1.681, "bond_order": 0.53, "charge": -0.64, "hydrogen_bonds_accepted": 0, "angle_from_the_leaving_atom": 92}, {"atoms": "Si6–F8", "group": "F", "length_ang": 1.708, "bond_order": 0.49, "charge": -0.64, "hydrogen_bonds_accepted": 0, "angle_from_the_leaving_atom": 91}, {"atoms": "Si6–F9", "group": "F", "length_ang": 1.636, "bond_order": 0.61, "charge": -0.6, "hydrogen_bonds_accepted": 0, "angle_from_the_leaving_atom": 120}, {"atoms": "Si6–O11", "group": "OH", "length_ang": 1.698, "bond_order": 0.62, "charge": -0.81, "hydrogen_bonds_accepted": 1, "angle_from_the_leaving_atom": 117}], "other_changing_bonds": [{"atoms": "O10–H21", "length_ang": 1.16, "bond_order": 0.47}, {"atoms": "O11–H21", "length_ang": 1.265, "bond_order": 0.36}], "other_imaginary_modes_counted_as_real_per_cm": ["8i"]}, {"point": "intermediate 2", "what": "an adduct", "molecules": "Si₂H₄O₅F₃⁻ + H₃O⁺ + H₂O", "free_energy_at_25_C_kJ_per_mol": {"ωB97M-V": 10.3, "PBE0-D3(BJ)": 6.6, "r²SCAN-D4": -0.3, "LC-ωPBE-D3(BJ)": 7.9, "CCSD(T)": 25.9, "ωB97M-V in C-PCM": 19.8}, "energy_without_thermal_terms_by_ωB97M-V_kJ_per_mol": -54.3, "centre": "Si6", "centre's_charge": 2.02, "centre's_neighbours": [{"atoms": "Si6–O5", "group": "O(Si), which leaves", "length_ang": 1.66, "bond_order": 0.66, "charge": -1.03, "hydrogen_bonds_accepted": 0}, {"atoms": "Si6–F7", "group": "F", "length_ang": 1.709, "bond_order": 0.49, "charge": -0.64, "hydrogen_bonds_accepted": 0, "angle_from_the_leaving_atom": 92}, {"atoms": "Si6–F8", "group": "F", "length_ang": 1.637, "bond_order": 0.6, "charge": -0.6, "hydrogen_bonds_accepted": 0, "angle_from_the_leaving_atom": 117}, {"atoms": "Si6–F9", "group": "F", "length_ang": 1.692, "bond_order": 0.52, "charge": -0.65, "hydrogen_bonds_accepted": 0, "angle_from_the_leaving_atom": 92}, {"atoms": "Si6–O12", "group": "OH", "length_ang": 1.687, "bond_order": 0.65, "charge": -0.84, "hydrogen_bonds_accepted": 1, "angle_from_the_leaving_atom": 122}], "imaginary_modes_counted_as_real_per_cm": ["15i"]}, {"point": "saddle 3", "what": "Between the two ends of its descents, H18 moves from O11 to O5.", "unstable_mode_per_cm": "544i", "that_mode_mostly_changes": ["O5–H18", "O11–H18"], "free_energy_at_25_C_kJ_per_mol": {"ωB97M-V": 27.6, "PBE0-D3(BJ)": 25.6, "r²SCAN-D4": 17.8, "LC-ωPBE-D3(BJ)": 26.0, "CCSD(T)": 42.2, "ωB97M-V in C-PCM": 36.1}, "energy_without_thermal_terms_by_ωB97M-V_kJ_per_mol": -33.3, "centre": "Si6", "centre's_charge": 2.03, "centre's_neighbours": [{"atoms": "Si6–O5", "group": "O(Si), which leaves", "length_ang": 1.822, "bond_order": 0.45, "charge": -0.93, "hydrogen_bonds_accepted": 1}, {"atoms": "Si6–F7", "group": "F", "length_ang": 1.629, "bond_order": 0.6, "charge": -0.6, "hydrogen_bonds_accepted": 0, "angle_from_the_leaving_atom": 89}, {"atoms": "Si6–F8", "group": "F", "length_ang": 1.679, "bond_order": 0.55, "charge": -0.63, "hydrogen_bonds_accepted": 0, "angle_from_the_leaving_atom": 180}, {"atoms": "Si6–F9", "group": "F", "length_ang": 1.628, "bond_order": 0.6, "charge": -0.6, "hydrogen_bonds_accepted": 0, "angle_from_the_leaving_atom": 89}, {"atoms": "Si6–O12", "group": "OH", "length_ang": 1.656, "bond_order": 0.71, "charge": -0.9, "hydrogen_bonds_accepted": 0, "angle_from_the_leaving_atom": 87}], "other_changing_bonds": [{"atoms": "O5–H18", "length_ang": 1.214, "bond_order": 0.4}, {"atoms": "O11–H18", "length_ang": 1.207, "bond_order": 0.42}]}, {"point": "intermediate 3", "what": "an adduct", "molecules": "Si₂H₅O₅F₃ + 2 H₂O", "free_energy_at_25_C_kJ_per_mol": {"ωB97M-V": 24.9, "PBE0-D3(BJ)": 25.2, "r²SCAN-D4": 18.7, "LC-ωPBE-D3(BJ)": 25.3, "CCSD(T)": 37.1, "ωB97M-V in C-PCM": 27.9}, "energy_without_thermal_terms_by_ωB97M-V_kJ_per_mol": -38.5, "centre": "Si6", "centre's_charge": 2.04, "centre's_neighbours": [{"atoms": "Si6–O5", "group": "OH(Si), which leaves", "length_ang": 1.872, "bond_order": 0.41, "charge": -0.87, "hydrogen_bonds_accepted": 0}, {"atoms": "Si6–F7", "group": "F", "length_ang": 1.666, "bond_order": 0.56, "charge": -0.63, "hydrogen_bonds_accepted": 0, "angle_from_the_leaving_atom": 179}, {"atoms": "Si6–F8", "group": "F", "length_ang": 1.621, "bond_order": 0.61, "charge": -0.59, "hydrogen_bonds_accepted": 0, "angle_from_the_leaving_atom": 88}, {"atoms": "Si6–F9", "group": "F", "length_ang": 1.621, "bond_order": 0.61, "charge": -0.59, "hydrogen_bonds_accepted": 0, "angle_from_the_leaving_atom": 87}, {"atoms": "Si6–O10", "group": "OH", "length_ang": 1.649, "bond_order": 0.72, "charge": -0.9, "hydrogen_bonds_accepted": 0, "angle_from_the_leaving_atom": 85}]}, {"point": "saddle 4", "what": "Between the two ends of its descents, Si6–O5 breaks.", "unstable_mode_per_cm": "111i", "that_mode_mostly_changes": ["O5–Si6"], "free_energy_at_25_C_kJ_per_mol": {"ωB97M-V": 34.4, "PBE0-D3(BJ)": 34.6, "r²SCAN-D4": 27.8, "LC-ωPBE-D3(BJ)": 38.3, "CCSD(T)": 44.4, "ωB97M-V in C-PCM": 35.8}, "energy_without_thermal_terms_by_ωB97M-V_kJ_per_mol": -29.6, "centre": "Si6", "centre's_charge": 2.06, "centre's_neighbours": [{"atoms": "Si6–O5", "group": "OH(Si), which leaves", "length_ang": 2.167, "bond_order": 0.26, "charge": -0.88, "hydrogen_bonds_accepted": 0}, {"atoms": "Si6–F7", "group": "F", "length_ang": 1.606, "bond_order": 0.62, "charge": -0.58, "hydrogen_bonds_accepted": 0, "angle_from_the_leaving_atom": 82}, {"atoms": "Si6–F8", "group": "F", "length_ang": 1.607, "bond_order": 0.62, "charge": -0.58, "hydrogen_bonds_accepted": 0, "angle_from_the_leaving_atom": 80}, {"atoms": "Si6–F9", "group": "F", "length_ang": 1.634, "bond_order": 0.58, "charge": -0.61, "hydrogen_bonds_accepted": 0, "angle_from_the_leaving_atom": 175}, {"atoms": "Si6–O10", "group": "OH", "length_ang": 1.615, "bond_order": 0.8, "charge": -0.91, "hydrogen_bonds_accepted": 0, "angle_from_the_leaving_atom": 88}]}, {"point": "the products' complex", "molecules": "SiH₄O₄ + SiHOF₃ + 2 H₂O", "free_energy_at_25_C_kJ_per_mol": {"ωB97M-V": 17.6, "PBE0-D3(BJ)": 15.0, "r²SCAN-D4": 10.5, "LC-ωPBE-D3(BJ)": 20.9, "CCSD(T)": 24.1, "ωB97M-V in C-PCM": 22.8}, "energy_without_thermal_terms_by_ωB97M-V_kJ_per_mol": -37.1, "centre": "Si6", "centre's_charge": 2.12, "centre's_neighbours": [{"atoms": "Si6–O5", "group": "OH(Si), which leaves", "length_ang": 3.411, "bond_order": 0, "charge": -0.93, "hydrogen_bonds_accepted": 0}, {"atoms": "Si6–F7", "group": "F", "length_ang": 1.592, "bond_order": 0.64, "charge": -0.57, "hydrogen_bonds_accepted": 0}, {"atoms": "Si6–F8", "group": "F", "length_ang": 1.589, "bond_order": 0.65, "charge": -0.57, "hydrogen_bonds_accepted": 0}, {"atoms": "Si6–F9", "group": "F", "length_ang": 1.59, "bond_order": 0.65, "charge": -0.58, "hydrogen_bonds_accepted": 0}, {"atoms": "Si6–O12", "group": "OH", "length_ang": 1.578, "bond_order": 0.88, "charge": -0.93, "hydrogen_bonds_accepted": 0}]}], "barrier": {"at_25_C_kJ_per_mol": {"ωB97M-V": 34.4, "PBE0-D3(BJ)": 34.6, "r²SCAN-D4": 28.9, "LC-ωPBE-D3(BJ)": 38.3, "CCSD(T)": 44.4, "ωB97M-V in C-PCM": 36.1}, "range_over_the_methods_kJ_per_mol": 15.5, "that_range_as_percent_of_ωB97M-V's_barrier": 45, "by_ωB97M-V_it_runs": "from the separate reactants to saddle 4", "its_parts_by_ωB97M-V_kJ_per_mol": {"energy_in_a_vacuum": -13.8, "the_continuum": -15.8, "zero_point_energy": 12.1, "thermal_enthalpy": -6.5, "minus_T_times_entropy": 58.3}, "the_same_rise_by_the_structures'_B3LYP-D4_kJ_per_mol": 32.8}, "rates": [{"celsius": 25, "barrier_by_ωB97M-V_kJ_per_mol": 34.4, "log10_of_the_rate_per_second_in_pure_water": {"ωB97M-V": 6.8, "PBE0-D3(BJ)": 6.7, "r²SCAN-D4": 7.7, "LC-ωPBE-D3(BJ)": 6.1, "CCSD(T)": 5.0, "ωB97M-V in C-PCM": 6.5}}, {"celsius": 80, "barrier_by_ωB97M-V_kJ_per_mol": 44.9, "log10_of_the_rate_per_second_in_pure_water": {"ωB97M-V": 6.2, "PBE0-D3(BJ)": 6.2, "r²SCAN-D4": 7.2, "LC-ωPBE-D3(BJ)": 5.6, "CCSD(T)": 4.7, "ωB97M-V in C-PCM": 5.9}}, {"celsius": 160, "barrier_by_ωB97M-V_kJ_per_mol": 60.3, "log10_of_the_rate_per_second_in_pure_water": {"ωB97M-V": 5.7, "PBE0-D3(BJ)": 5.7, "r²SCAN-D4": 6.5, "LC-ωPBE-D3(BJ)": 5.2, "CCSD(T)": 4.5, "ωB97M-V in C-PCM": 5.3}}], "other_minima": [{"point": "intermediate 4", "what": "an adduct", "molecules": "Si₂H₇O₆F₃ + H₂O", "free_energy_at_25_C_kJ_per_mol": {"ωB97M-V": 16.7, "PBE0-D3(BJ)": 23.1, "r²SCAN-D4": 14.5, "LC-ωPBE-D3(BJ)": 17.9, "CCSD(T)": 31.5, "ωB97M-V in C-PCM": 21.7}, "energy_without_thermal_terms_by_ωB97M-V_kJ_per_mol": -56.9, "centre": "Si6", "centre's_charge": 1.98, "centre's_neighbours": [{"atoms": "Si6–O5", "group": "O(Si), which leaves", "length_ang": 1.692, "bond_order": 0.6, "charge": -1.04, "hydrogen_bonds_accepted": 0}, {"atoms": "Si6–F7", "group": "F", "length_ang": 1.666, "bond_order": 0.55, "charge": -0.63, "hydrogen_bonds_accepted": 0, "angle_from_the_leaving_atom": 94}, {"atoms": "Si6–F8", "group": "F", "length_ang": 1.67, "bond_order": 0.54, "charge": -0.63, "hydrogen_bonds_accepted": 0, "angle_from_the_leaving_atom": 95}, {"atoms": "Si6–F9", "group": "F", "length_ang": 1.677, "bond_order": 0.53, "charge": -0.64, "hydrogen_bonds_accepted": 0, "angle_from_the_leaving_atom": 169}, {"atoms": "Si6–O11", "group": "OH₂", "length_ang": 1.953, "bond_order": 0.36, "charge": -0.69, "hydrogen_bonds_accepted": 0, "angle_from_the_leaving_atom": 89}, {"atoms": "Si6–O12", "group": "OH₂", "length_ang": 1.89, "bond_order": 0.39, "charge": -0.69, "hydrogen_bonds_accepted": 0, "angle_from_the_leaving_atom": 87}]}], "net_reaction": {"about": "That bond's reaction with the neutral reagent, between separate molecules in the continuum with no explicit water, each at 1 mol/L but for water, which is pure. Against eight measured equilibria, ωB97M-V's net reactions are 28 kJ/mol (109%) too favourable for the four in which HF replaces a borate's OH, and 6 (47%) off on average for the rest.", "smiles": "O + O[Si](O)(O)O[Si](F)(F)F >> O[Si](F)(F)F + O[Si](O)(O)O", "free_energy_at_25_C_kJ_per_mol": {"ωB97M-V": -0.7, "PBE0-D3(BJ)": -0.2, "r²SCAN-D4": -0.9, "LC-ωPBE-D3(BJ)": 1.0, "CCSD(T)": 1.4, "ωB97M-V in C-PCM": 0.6}, "energy_without_thermal_terms_by_ωB97M-V_kJ_per_mol": 16.5}, "other_saddles_or_held_points": {"about": "These are the structures' own B3LYP-D4 energies, with no thermal terms, above the reactants' complex. None is on the paths above.", "list": [{"between": ["intermediate 4", "intermediate 1"], "is_a_saddle": true, "energy_kJ_per_mol": 18.2, "changing_bonds_ang": ["Si–O 2.94"]}, {"between": ["the products' complex", "intermediate 2"], "is_a_saddle": true, "energy_kJ_per_mol": 39.5, "changing_bonds_ang": ["O–Si 1.93", "O–H 1.15", "O–H 1.28"]}, {"between": ["the products' complex", "an adduct"], "is_a_saddle": true, "energy_kJ_per_mol": 41.3, "changing_bonds_ang": ["O–Si 2.42"]}, {"between": ["intermediate 3", "an adduct"], "is_a_saddle": true, "energy_kJ_per_mol": 45.0, "changing_bonds_ang": ["Si–O 2.43"]}, {"between": ["intermediate 4", "an adduct"], "is_a_saddle": true, "energy_kJ_per_mol": 46.3, "changing_bonds_ang": ["O–H 1.22", "O–H 1.19", "O–H 1.71"]}]}, "starts_in_the_search": 10515, "series": ["Si–OSi(OH)₃, with OH or F on the centre, in which what changes is the number of F groups on the centre", "SiF–OSi(OH)₃, with F or OSi(OH)₃ on the centre, in which what changes is the number of OSi(OH)₃ groups on the centre", "SiF₃ bound to another Si through O, in which what changes is the group that leaves", "SiF₃ bound to a glass's dopant through O, in which what changes is the group that leaves", "MF₃–OM(OH)₃, in which what changes is the element M", "MF₃–OSi(OH)₃, in which what changes is the element M", "SiF₃–OSi(OH)₃ with each etchant"], "structures_ang": {"the separate cluster": ["O -0.281 1.280 1.276", "Si -0.908 -0.029 0.536", "O -2.305 0.234 -0.246", "O -1.263 -1.268 1.523", "O 0.275 -0.456 -0.522", "Si 1.671 -0.263 -1.237", "F 1.926 1.240 -1.670", "F 1.758 -1.148 -2.545", "F 2.882 -0.685 -0.307", "H -0.795 1.749 1.951", "H -2.367 0.950 -0.896", "H -0.592 -1.604 2.136"], "the reactants' complex": ["O 0.948 -0.129 -2.082", "Si 1.722 -0.185 -0.660", "O 2.013 1.244 0.044", "O 3.147 -0.912 -0.974", "O 0.819 -1.111 0.365", "Si 0.118 -1.585 1.694", "F -0.064 -0.470 2.806", "F 1.034 -2.685 2.400", "F -1.259 -2.332 1.452", "O -1.726 0.400 0.662", "O -0.097 2.520 1.027", "O -1.757 -0.285 -2.021", "H -0.041 -0.185 -2.100", "H 1.246 1.774 0.409", "H 3.859 -0.848 -0.321", "H -2.100 -1.172 -2.214", "H -2.611 0.391 1.056", "H -0.788 1.820 0.895", "H -0.381 3.269 0.482", "H -1.856 0.173 -0.286", "H -2.224 0.307 -2.633"], "saddle 1": ["O -0.539 1.046 -2.044", "Si 0.129 -0.426 -1.845", "O -0.205 -1.327 -3.164", "O 1.748 -0.439 -1.745", "O -0.502 -1.089 -0.490", "Si -0.976 -1.556 0.957", "F -1.722 -2.959 0.588", "F 0.075 -2.182 1.992", "F -2.249 -0.840 1.617", "O 0.029 0.268 1.651", "O 2.678 0.168 0.701", "O -0.982 2.368 0.322", "H -0.722 1.586 -1.239", "H -1.101 -1.301 -3.530", "H 2.160 -0.227 -0.864", "H -0.012 0.392 2.614", "H -0.349 1.099 1.251", "H 1.819 0.214 1.174", "H 3.154 -0.570 1.113", "H -1.914 2.561 0.514", "H -0.517 3.214 0.428"], "intermediate 1": ["O -2.478 -1.110 -2.132", "Si -1.480 -0.368 -1.075", "O -1.100 1.031 -1.818", "O -2.285 -0.179 0.333", "O -0.133 -1.247 -0.812", "Si 1.316 -1.561 -0.153", "F 2.635 -0.985 -0.907", "F 1.508 -3.054 -0.855", "F 1.355 -2.208 1.337", "O 1.222 2.181 -0.860", "O -0.643 0.362 2.495", "O 1.364 0.092 0.776", "H -2.962 -1.897 -1.841", "H -0.286 1.507 -1.532", "H -1.770 0.018 1.149", "H 1.954 2.260 -1.494", "H 1.139 3.057 -0.449", "H -0.756 1.234 2.908", "H -0.657 -0.276 3.228", "H 1.384 0.919 0.213", "H 0.672 0.224 1.488"], "saddle 2": ["O 0.393 -3.554 -0.873", "Si 0.669 -1.959 -1.064", "O 1.263 -1.880 -2.582", "O 1.752 -1.396 0.058", "O -0.676 -1.087 -0.829", "Si -1.074 0.525 -0.935", "F -2.537 0.289 -0.141", "F 0.388 0.875 -1.747", "F -1.888 1.081 -2.240", "O 1.760 1.108 0.963", "O -0.531 1.541 0.312", "O -1.975 2.025 2.469", "H 0.061 -3.879 -0.023", "H 1.401 -0.991 -2.944", "H 2.616 -1.834 0.125", "H 1.867 0.148 0.690", "H -1.973 2.975 2.667", "H -1.128 1.693 1.105", "H 1.857 1.142 1.931", "H -2.914 1.794 2.378", "H 0.669 1.385 0.682"], "intermediate 2": ["O 0.645 -0.407 -2.699", "Si -0.256 -1.251 -1.623", "O -1.000 -2.452 -2.441", "O 0.654 -1.990 -0.467", "O -1.298 -0.297 -0.836", "Si -1.418 1.273 -0.308", "F 0.215 1.593 -0.697", "F -1.872 2.402 -1.404", "F -3.038 1.054 0.128", "O 1.226 1.352 2.318", "O 1.788 -1.020 1.822", "O -1.042 1.701 1.279", "H 0.910 0.480 -2.403", "H -1.474 -2.242 -3.260", "H 1.258 -2.698 -0.740", "H 1.882 1.927 1.885", "H 1.335 -1.347 1.005", "H 1.487 -1.599 2.541", "H 1.476 0.339 2.102", "H -1.775 1.641 1.911", "H 0.298 1.542 1.887"], "saddle 3": ["O -2.145 -0.642 -0.428", "Si -1.149 -0.350 0.816", "O -1.356 -1.631 1.808", "O -1.570 1.079 1.496", "O 0.413 -0.268 0.244", "Si 1.930 0.055 1.199", "F 2.169 1.388 0.294", "F 3.332 0.348 2.076", "F 2.574 -1.293 0.550", "O -1.630 0.541 -2.862", "O 0.724 -0.445 -2.149", "O 0.971 0.046 2.548", "H -2.050 -0.161 -1.282", "H -0.815 -1.639 2.612", "H -0.999 1.394 2.215", "H -2.092 0.178 -3.635", "H -1.703 1.506 -2.944", "H 0.586 -0.355 -0.954", "H 1.486 0.088 -2.436", "H 1.416 0.200 3.395", "H -0.091 -0.039 -2.564"], "intermediate 3": ["O -1.101 0.400 1.887", "Si -1.029 0.895 0.354", "O -0.322 2.364 0.291", "O -2.570 0.865 -0.174", "O -0.091 -0.203 -0.515", "Si 0.324 -0.164 -2.339", "F 0.677 -0.122 -3.967", "F 1.887 -0.084 -1.916", "F -0.242 -1.681 -2.425", "O -0.649 1.166 -2.375", "O 1.107 -0.579 3.123", "O 1.063 -2.006 0.775", "H -0.291 0.117 2.380", "H -0.164 2.736 -0.592", "H -2.713 1.101 -1.104", "H 1.867 0.011 3.257", "H -0.760 1.607 -3.230", "H 0.953 -1.002 3.983", "H 1.165 -1.633 1.684", "H 0.515 -2.800 0.875", "H 0.371 -0.987 0.027"], "saddle 4": ["O -1.620 -0.973 1.130", "Si -0.023 -0.755 1.213", "O 0.901 -1.990 0.650", "O 0.417 -0.527 2.763", "O 0.455 0.483 0.228", "Si 2.459 1.172 -0.229", "F 2.334 1.832 1.230", "F 1.640 1.941 -1.377", "F 3.912 1.819 -0.601", "O 2.882 -0.380 -0.381", "O -1.392 1.519 -1.234", "O -2.972 -0.746 -1.196", "H -2.115 -0.948 0.271", "H 1.044 -2.789 1.179", "H -0.076 0.096 3.318", "H -2.820 -1.433 -1.866", "H 2.255 -1.097 -0.138", "H -0.252 0.929 -0.365", "H -1.067 1.751 -2.118", "H -3.936 -0.680 -1.110", "H -2.028 0.779 -1.369"], "the products' complex": ["O 0.048 -1.272 -1.522", "Si -1.420 -0.643 -1.171", "O -2.419 -1.859 -0.718", "O -2.104 0.072 -2.479", "O -1.347 0.466 0.017", "Si 0.443 -1.081 2.474", "F -0.578 -2.050 1.730", "F -0.397 0.177 2.960", "F 0.861 -1.853 3.800", "O 1.987 0.443 -0.621", "O 0.367 2.589 -0.256", "O 1.751 -0.737 1.662", "H 0.833 -0.709 -1.329", "H -2.137 -2.412 0.026", "H -2.094 -0.399 -3.326", "H 2.889 0.592 -0.944", "H 1.547 1.327 -0.560", "H 0.517 3.133 0.534", "H -0.767 1.258 -0.079", "H 1.843 -0.260 0.773", "H 0.177 3.218 -0.971"], "intermediate 4": ["O -2.109 -1.007 -1.041", "Si -1.063 0.193 -1.389", "O -1.960 1.256 -2.251", "O 0.237 -0.320 -2.280", "O -0.392 0.793 -0.066", "Si 0.975 1.171 0.857", "F 0.101 1.816 2.120", "F 1.262 2.639 0.113", "F 2.416 1.249 1.710", "O -1.427 -1.912 1.479", "O 2.082 0.315 -0.506", "O 0.839 -0.565 1.590", "H -1.955 -1.453 -0.176", "H -1.505 1.990 -2.690", "H 0.137 -0.730 -3.152", "H -2.084 -1.663 2.150", "H -1.280 -2.864 1.607", "H 2.868 0.821 -0.768", "H 1.600 0.046 -1.333", "H 1.301 -0.727 2.429", "H -0.042 -1.049 1.598"]}, "run_times": ["search by a learned potential (OrbMol-v2) plus a model of solvation, 3 runs (9 to 21 atoms): 83 to 1,626 s each on 16 vCPUs (AMD EPYC, Intel Xeon).", "convergence of saddles, with the descents to their ends, by B3LYP-D4 in C-PCM water, in PySCF, 9 runs (21 atoms): 329 to 719 s each on 8 vCPUs (AMD EPYC, Intel Xeon).", "relaxation of the lowest candidates by B3LYP-D4 in C-PCM water, in PySCF, 7 runs (21 atoms): 242 to 483 s each on 8 vCPUs (AMD EPYC, Intel Xeon).", "vibrations by B3LYP-D4 in C-PCM water, in PySCF, 12 runs (12 to 21 atoms): 113 to 1,024 s each on 16 vCPUs (AMD EPYC, Intel Xeon).", "def2-TZVPD single points in PySCF, in four functionals in SMD water, and in ωB97M-V also in C-PCM and a vacuum, 19 runs (3 to 21 atoms): 18 to 886 s each on 4 vCPUs (AMD EPYC, Intel Xeon).", "relaxation of the lowest candidates by B3LYP-D4 in C-PCM water, in PySCF, 5 runs (3 to 12 atoms): 16 to 435 s each on 4 vCPUs (AMD EPYC).", "vibrations by B3LYP-D4 in C-PCM water, in PySCF, 4 runs (3 to 9 atoms): 7 to 62 s each on 4 vCPUs (AMD EPYC, Intel Xeon).", "search by a learned potential (OrbMol-v2) plus a model of solvation, 3 runs (3 to 9 atoms): 10 to 208 s each on 4 vCPUs (AMD EPYC)."]}